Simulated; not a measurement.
{"material": "Fm-3m Ag(100) on Pbcn FeAl₃Si₂(001)", "family": "joints between two conductors", "design": {"substrate": "FeAl3Si2", "film": "Ag", "fit": 1}, "method": "One abrupt interface between two stoichiometric slabs in vacuum, at 0 K, with the film strained to the substrate. Indices are on the axes of each space group's standard setting. Each crystal was relaxed beforehand in r²SCAN+rVV10 in VASP. The learned potential PET-MAD ranked its faces and endings, and with D3 chose the arrangement, and but for magnetic metals and some other magnets set the film's thinning and inner displacements and each slab's far face, which DFT holds as they are. r²SCAN+rVV10 in our DFT code (PAW, 480 eV, dipole correction) relaxed up to 6 Å on each side of the interface, and the same atoms of each slab alone, for up to three pairs of endings. The values are those of the pair with the highest work of separation less the cost of its two cuts, which is the potential's less what the bare slabs gain in DFT.", "check_against_measurements": {"summary": "The works were compared with published values for 30 pairs. The 6 pairs of solid elements, whose values rest on estimated surface energies, were 0.27 J/m² off (root mean square), but the 24 of a metal on a carbide, nitride or boride, mostly measured as liquid drops and then raised by 28% (the median by which the solid metals' calculated surface energies exceed their liquids' measured surface tensions), were 1.3 J/m² too high on average, and their differences hardly beat predicting none (1.15 against 1.26 J/m²). The work functions of 41 faces, nearly all of elements, were 0.31 eV off, and 0.11 eV too low on average. Works between other compounds, and the distance, are unchecked. About a fifth of the library was added after this comparison: most of its magnets, ordered alloys and semimetals, every crystal of over 24 atoms, and those with Pr, Nd or a noble gas.", "properties": {"work of separation": {"bar": "missed, with an error in a change of 1.18 J/m², against a bar of 0.45 and 1.44 for predicting no change", "least_change_taken_as_resolved": "1.45 J/m²"}, "contact potential": {"bar": "missed, with an error in a change of 0.41 eV, against a bar of 0.30 and 0.82 for predicting no change", "least_change_taken_as_resolved": "0.45 eV"}}}, "warnings": ["Nothing tests how far the two crystals would react in time, or whether this interface could be grown. Other faces, endings or oxygen contents can give very different values."], "substrate": {"formula": "FeAl3Si2", "space_group": "Pbcn", "lattice_lengths_A": [6.012, 6.014, 9.382], "face": "(001)", "cells_in_the_ending": 1, "outer_planes_before_relaxing": "Al₂, Al₂Si₂ at 1.4 Å, Fe₂ at 2.3 Å", "on_the_relaxed_bare_face": "each element's outermost atom lies at a depth of 0.0 Å for Al, 1.6 Å for Si and 2.5 Å for Fe", "bare_work_function_eV": 4.7}, "film": {"formula": "Ag", "space_group": "Fm-3m", "lattice_lengths_A": [4.083, 4.083, 4.083], "face": "(100)", "cells_in_the_ending": 1, "outer_planes_before_relaxing": "Ag, Ag at 2.0 Å", "note": "The lattice lengths are the unstrained crystal's, and the bare levels the strained film's.", "bare_work_function_eV": 4.28}, "fit": "9 cells of Ag(100) on 2 of FeAl₃Si₂(001), with [01-1] along [110], in 72.3 Å² and 126 atoms; the film is strained by −1.8% and −1.8% in the plane and +2.5% along its normal", "values": {"work_of_separation_J_per_m2": 2.32, "shortest_distance_across_A": 2.48, "contact_potential_eV": -0.42}, "standard_errors": {}, "definitions": {"work_of_separation_J_per_m2": "The energy to part the interface into two relaxed slabs, with the film still strained.", "shortest_distance_across_A": "The shortest distance between an atom of the substrate and one of the film.", "contact_potential_eV": "The film's work function less the substrate's, on the bare faces that join."}, "search": ["the learned potential PET-MAD, with D3's dispersion, relaxed 30 placings of 3 pairs of endings, and has a work of separation of 2.48 J/m² for this one", "FeAl₃Si₂ ends, before relaxing and in one cell of its face, in Al₂, Al₂Si₂ at 1.4 Å, Fe₂ at 2.3 Å"], "other_endings": ["in the same DFT with FeAl₃Si₂ ending in Al, Al₂Si₂ at 1.4 Å, Fe₂ at 2.3 Å (the cut goes through a plane of Al₂, and leaves it partly filled, with Al), which ranks 0.22 J/m² behind: contact potential −0.42 eV and work of separation 2.14 J/m², with a bare work function of 4.71 eV for FeAl₃Si₂ and Ag–Al nearest across (its joined cell's furthest atom, of Ag, moved 0.97 Å)", "in the same DFT with FeAl₃Si₂ ending in Al₂Si₂, Fe₂ at 1.1 Å, Al₂Si₂ at 2.0 Å, which ranks 0.41 J/m² behind: contact potential −0.02 eV and work of separation 1.92 J/m², with a bare work function of 4.31 eV for FeAl₃Si₂ and Ag–Si nearest across (its joined cell's furthest atom, of Ag, moved 0.51 Å)"], "bonding": "shortest distance across 2.48 Å (Ag–Al, the film's atom first); contacts within 1.17 times their covalent radii and 0.7 Å of both atoms' shortest: Ag–Al 23.5 per nm² at 2.48–3.06 Å, Ag–Si 2.8 per nm² at 2.84–2.99 Å", "structure": {"cell_A": [[6.012, 6.014, 0.0], [-6.012, 6.014, 0.0], [0.0, 0.0, 38.4]], "symbols": "Al Al Si Si Fe Fe Si Si Al Al Al Al Al Al Si Si Fe Fe Si Si Al Al Al Al Al Al Si Si Fe Fe Si Si Al Al Al Al Al Al Si Si Fe Fe Si Si Al Al Al Al Al Al Si Si Fe Fe Si Si Al Al Al Al Al Al Si Si Fe Fe Si Si Al Al Al Al Ag Ag Ag Ag Ag Ag Ag Ag Ag Ag Ag Ag Ag Ag Ag Ag Ag Ag Ag Ag Ag Ag Ag Ag Ag Ag Ag Ag Ag Ag Ag Ag Ag Ag Ag Ag Ag Ag Ag Ag Ag Ag Ag Ag Ag Ag Ag Ag Ag Ag Ag Ag Ag Ag", "substrate_atoms": 72, "positions_from_the_learned_potential_A": [[3.9, 5.25, 6.71], [-0.9, 8.25, 6.71], [-3.94, 7.06, 6.98], [0.93, 4.06, 6.98], [0.03, 0.11, 7.75], [2.98, 3.11, 7.75], [-1.01, 10.07, 8.64], [-2.0, 7.07, 8.64], [0.8, 2.22, 8.83], [2.21, 5.23, 8.83], [-0.0, 12.01, 10.08], [-3.01, 9.01, 10.08], [-0.84, 9.82, 11.35], [-2.16, 6.82, 11.35], [0.98, 1.97, 11.52], [2.02, 4.98, 11.52], [0.0, 5.94, 12.42], [-3.01, 8.95, 12.42], [3.99, 4.98, 13.31], [-0.98, 7.99, 13.31], [-3.85, 6.82, 13.48], [0.84, 3.81, 13.48], [-2.96, 8.98, 14.74], [0.0, 11.98, 14.76], [3.77, 5.24, 15.98], [-0.75, 8.26, 16.03], [-4.06, 7.12, 16.24], [1.08, 4.12, 16.18], [-0.04, 0.13, 17.09], [3.02, 3.15, 17.06], [-0.92, 10.04, 17.86], [-2.14, 7.12, 17.9], [0.85, 2.23, 18.28], [2.11, 5.33, 18.23], [5.38, 6.03, 19.44], [3.15, 3.19, 19.44], [-2.11, 5.25, 6.71], [-0.9, 2.24, 6.71], [2.07, 7.06, 6.98], [0.93, 10.07, 6.98], [0.03, 6.12, 7.75], [-3.03, 3.11, 7.75], [-1.01, 4.06, 8.64], [4.01, 7.07, 8.64], [0.8, 8.23, 8.83], [-3.8, 5.23, 8.83], [-0.0, 6.0, 10.08], [3.0, 9.01, 10.08], [-0.84, 3.81, 11.35], [3.85, 6.82, 11.35], [0.98, 7.99, 11.52], [-3.99, 4.98, 11.52], [0.0, 11.96, 12.42], [3.01, 8.95, 12.42], [-2.02, 4.98, 13.31], [-0.98, 1.97, 13.31], [2.16, 6.82, 13.48], [0.84, 9.82, 13.48], [-3.0, 3.01, 14.76], [-0.04, 6.0, 14.75], [-2.31, 5.31, 16.0], [-0.72, 2.23, 15.93], [1.93, 7.15, 16.22], [1.04, 10.13, 16.29], [-0.01, 6.17, 17.08], [-2.98, 3.16, 17.12], [-0.86, 4.1, 17.66], [3.9, 7.11, 17.73], [0.98, 8.27, 18.44], [-3.97, 5.28, 18.4], [-0.36, 5.92, 19.37], [-2.19, 3.04, 19.4], [0.77, 9.12, 31.69], [-1.23, 9.12, 29.63], [0.77, 9.12, 27.53], [-1.24, 9.12, 25.43], [0.59, 9.15, 23.4], [-0.58, 9.59, 20.68], [-3.24, 5.11, 31.69], [0.77, 11.12, 29.63], [-3.23, 5.11, 27.53], [0.75, 11.18, 25.41], [-3.27, 5.16, 23.38], [-4.75, 5.79, 21.07], [-1.23, 7.11, 31.69], [-3.24, 7.11, 29.63], [-1.23, 7.12, 27.53], [-3.2, 7.15, 25.42], [-1.14, 6.94, 23.4], [-2.32, 7.14, 20.83], [2.77, 7.11, 31.69], [0.77, 7.11, 29.63], [2.78, 7.12, 27.53], [0.79, 7.06, 25.45], [2.68, 7.12, 23.34], [0.69, 7.08, 21.3], [-1.23, 3.1, 31.69], [2.77, 9.12, 29.63], [-1.23, 3.11, 27.53], [2.69, 9.12, 25.46], [-1.28, 3.1, 23.58], [2.33, 9.26, 21.35], [0.77, 5.11, 31.69], [-1.23, 5.11, 29.63], [0.77, 5.11, 27.53], [-1.23, 5.1, 25.49], [0.92, 4.89, 23.22], [-1.2, 4.62, 21.35], [4.78, 5.11, 31.69], [2.77, 5.11, 29.63], [4.78, 5.11, 27.53], [2.83, 5.07, 25.34], [4.87, 5.29, 23.14], [2.86, 5.28, 20.96], [0.77, 1.1, 31.69], [4.78, 7.11, 29.63], [0.77, 1.1, 27.53], [4.76, 7.1, 25.45], [0.87, 1.3, 23.37], [-1.36, 1.5, 21.36], [2.77, 3.1, 31.69], [0.77, 3.1, 29.63], [2.78, 3.11, 27.53], [0.83, 3.13, 25.47], [-2.9, 9.09, 23.03], [1.09, 2.81, 20.95]], "relaxed_positions_A": [[3.9, 5.25, 6.71], [-0.9, 8.25, 6.71], [-3.94, 7.06, 6.98], [0.93, 4.06, 6.98], [0.03, 0.11, 7.75], [2.98, 3.11, 7.75], [-1.01, 10.07, 8.64], [-2.0, 7.07, 8.64], [0.8, 2.22, 8.83], [2.21, 5.23, 8.83], [-0.0, 12.01, 10.08], [-3.01, 9.01, 10.08], [-0.84, 9.82, 11.35], [-2.16, 6.82, 11.35], [0.98, 1.97, 11.52], [2.02, 4.98, 11.52], [0.0, 5.94, 12.42], [-3.01, 8.95, 12.42], [3.99, 4.98, 13.31], [-0.98, 7.99, 13.31], [-3.85, 6.82, 13.48], [0.84, 3.81, 13.48], [-2.97, 8.99, 14.75], [-0.0, 12.0, 14.76], [3.79, 5.25, 15.99], [-0.77, 8.26, 16.06], [-4.04, 7.11, 16.25], [1.06, 4.11, 16.2], [-0.04, 0.13, 17.09], [3.03, 3.14, 17.08], [-0.89, 10.06, 17.89], [-2.15, 7.1, 17.95], [0.87, 2.27, 18.26], [2.11, 5.34, 18.24], [5.5, 6.11, 19.45], [3.17, 3.2, 19.45], [-2.11, 5.25, 6.71], [-0.9, 2.24, 6.71], [2.07, 7.06, 6.98], [0.93, 10.07, 6.98], [0.03, 6.12, 7.75], [-3.03, 3.11, 7.75], [-1.01, 4.06, 8.64], [4.01, 7.07, 8.64], [0.8, 8.23, 8.83], [-3.8, 5.23, 8.83], [-0.0, 6.0, 10.08], [3.0, 9.01, 10.08], [-0.84, 3.81, 11.35], [3.85, 6.82, 11.35], [0.98, 7.99, 11.52], [-3.99, 4.98, 11.52], [0.0, 11.96, 12.42], [3.01, 8.95, 12.42], [-2.02, 4.98, 13.31], [-0.98, 1.97, 13.31], [2.16, 6.82, 13.48], [0.84, 9.82, 13.48], [-3.0, 3.02, 14.77], [-0.04, 6.01, 14.76], [-2.27, 5.3, 16.02], [-0.76, 2.24, 15.96], [1.94, 7.15, 16.22], [1.03, 10.12, 16.27], [-0.02, 6.16, 17.1], [-2.98, 3.16, 17.14], [-0.86, 4.1, 17.74], [3.88, 7.08, 17.79], [0.98, 8.3, 18.39], [-3.96, 5.27, 18.37], [-0.33, 5.97, 19.43], [-2.2, 3.01, 19.46], [0.75, 9.1, 31.77], [-1.25, 9.1, 29.71], [0.76, 9.11, 27.61], [-1.26, 9.11, 25.52], [0.57, 9.14, 23.47], [-0.52, 9.67, 20.68], [-3.26, 5.09, 31.77], [0.75, 11.11, 29.71], [-3.25, 5.1, 27.61], [0.72, 11.16, 25.5], [-3.29, 5.14, 23.47], [-4.66, 5.81, 21.12], [-1.25, 7.1, 31.77], [-3.26, 7.1, 29.71], [-1.25, 7.1, 27.61], [-3.23, 7.13, 25.51], [-1.17, 6.93, 23.49], [-2.25, 7.25, 20.94], [2.76, 7.1, 31.77], [0.75, 7.1, 29.71], [2.76, 7.1, 27.61], [0.77, 7.05, 25.53], [2.68, 7.1, 23.42], [0.68, 7.09, 21.41], [-1.25, 3.09, 31.77], [2.76, 9.1, 29.71], [-1.25, 3.09, 27.61], [2.69, 9.11, 25.54], [-1.29, 3.1, 23.62], [2.34, 9.25, 21.44], [0.75, 5.09, 31.77], [-1.25, 5.09, 29.71], [0.76, 5.1, 27.61], [-1.24, 5.08, 25.57], [0.88, 4.89, 23.29], [-1.24, 4.67, 21.41], [4.76, 5.09, 31.77], [2.76, 5.09, 29.71], [4.76, 5.1, 27.61], [2.81, 5.06, 25.43], [4.84, 5.26, 23.23], [2.82, 5.23, 21.06], [0.75, 1.09, 31.77], [4.76, 7.1, 29.71], [0.76, 1.09, 27.61], [4.74, 7.1, 25.53], [0.83, 1.26, 23.43], [-1.35, 1.46, 21.43], [2.76, 3.09, 31.77], [0.75, 3.09, 29.71], [2.76, 3.09, 27.61], [0.81, 3.11, 25.54], [-2.96, 9.08, 23.18], [1.13, 2.8, 21.03]], "largest_force_eV_per_A": 0.026}, "run_times": ["structure search with the learned potential PET-MAD and D3 (126 atoms): 282 s on 16 vCPUs (AMD EPYC).", "r²SCAN+rVV10 relaxation of a slab in our DFT code, 7 runs (54 to 126 atoms): 44 to 233 s each on 16 vCPUs (AMD EPYC, Intel Xeon).", "r²SCAN+rVV10 single point of a slab in our DFT code, 7 runs (54 to 126 atoms): 37 to 329 s each on 16 vCPUs (AMD EPYC)."]}